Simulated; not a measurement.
{"formula": "Na3Li(SO4)2·6H2O", "space_group": "R3c", "property": "relaxed structure and ground state", "method": {"name": "r²SCAN+D3", "program": "dft", "in_general": "The crystal is relaxed with density functional theory in a plane-wave PAW code, using r²SCAN+D3, with spin. That is r²SCAN, a meta-GGA functional, with the D3(BJ) correction for dispersion forces. DFT starts from a learned potential's guess (PET-MAD or PET-OMat) where that lies near the starting structure, and from the starting structure too where the guess goes far. A few collinear magnetic orders are tried wherever a moment survives, and the relaxation keeps the starting symmetry unless such an order lowers it. All this is at 0 K, for perfectly ordered crystals, without zero-point energy, spin–orbit coupling or a Hubbard U. D3 adds an attraction between pairs of atoms, whose strength goes by their elements and their numbers of neighbours. It is used with Becke–Johnson damping and without its three-body term. D4 has one, but its pair terms differ too, since they depend on charges and have other fitted numbers. In the binding between layers, chains or molecules, that difference outweighed the triples in about half of 38 crystals that we compared. For some elements the pairs' strength can change abruptly with the number of neighbours, which put steps of up to 75 meV per atom in the energies of their measured crystals as we scaled the cells. Such steps turned up with Cr, Mn, Fe, Co, Ni, Ge, Mo, Tc, Ru, Pd, In, Sn, W, Re, Tl and Pb, though seldom with some of them."}, "values": {"volume_Å3_per_atom": 9.29, "density_g_per_cm3": 2.1, "formation_energy_eV_per_atom": -1.488, "band_gap_eV": 6.02, "least_direct_gap_eV": 6.02, "magnetic_order": "none"}, "structure": {"cell": {"a": 8.312, "c": 29.808}, "sites": [["Na", "18b", 0.0306, 0.2616, 0], ["Li", "6a", 0, 0, 0.2614], ["H", "18b", 0.0046, 0.3296, 0.8746], ["H", "18b", 0.0365, 0.4387, 0.4595], ["H", "18b", 0.0984, 0.3401, 0.4248], ["H", "18b", 0.1485, 0.4559, 0.2402], ["S", "6a", 0, 0, 0.1496], ["S", "6a", 0, 0, 0.3982], ["O", "6a", 0, 0, 0.1984], ["O", "6a", 0, 0, 0.4479], ["O", "18b", 0.0608, 0.1903, 0.3812], ["O", "18b", 0.1217, 0.4259, 0.2083], ["O", "18b", 0.1431, 0.4277, 0.4501], ["O", "18b", 0.1823, 0.4861, 0.2987]], "relaxed_in": "r²SCAN+D3", "starting_structure": "a calculated one from the Open Quantum Materials Database", "before_relaxation": {"space_group": "R3c", "cell": {"a": 8.251, "c": 29.656}, "sites": [["Na", "18b", 0.03, 0.2608, 0], ["Li", "6a", 0, 0, 0.2619], ["H", "18b", 0.0055, 0.3261, 0.8746], ["H", "18b", 0.0327, 0.4371, 0.4593], ["H", "18b", 0.0995, 0.3383, 0.4242], ["H", "18b", 0.1503, 0.4543, 0.2407], ["S", "6a", 0, 0, 0.1489], ["S", "6a", 0, 0, 0.3978], ["O", "6a", 0, 0, 0.198], ["O", "6a", 0, 0, 0.4479], ["O", "18b", 0.0655, 0.1936, 0.3806], ["O", "18b", 0.121, 0.4247, 0.2082], ["O", "18b", 0.1422, 0.4257, 0.4503], ["O", "18b", 0.1828, 0.4827, 0.2978]]}}, "notes_on_the_results": {"notes": ["Relaxed Na₃Li(SO₄)₂·6H₂O: space group R3c, 64 atoms in the primitive cell, 9.29 Å³ per atom, 2.10 g/cm³", "Neighbours: Na has 6 O at 2.32 to 2.58 Å [NaO₆ octahedron, uneven bonds, angles 78 to 103°]. Li has 4 O (1 at 1.88 and 3 at 1.93 Å) [LiO₄ tetrahedron]. H1, H2 and H4 have 1 O at 0.97 to 0.98 Å, and face 1 O at 1.77 to 1.91 Å (O–H···O 161 to 174°). H3 has 1 O at 0.98 Å, and faces 1 O at 1.72 Å (O–H···O 169°). S1 and S2 have 4 O at 1.45 to 1.49 Å. O1 has 1 S at 1.45 Å and 1 Li at 1.88 Å. O2 has 1 S at 1.48 Å and 3 Na at 2.58 Å. O3 and O6 have 1 S at 1.49 Å and 1 Na at 2.32 to 2.45 Å. O4 has 2 H at 0.97 and 0.98 Å (104° apart) and 2 Na at 2.33 and 2.34 Å (Na–O–Na 99°). O5 has 2 H at 0.98 Å (105° apart), 1 Li at 1.93 Å and 1 Na at 2.38 Å. The shortest Na–Na distance is 3.57 Å and Na–Li 3.71 Å.", "Formation energy: −1.488 eV per atom, from bcc Na (space group Im-3m), bcc Li (space group Im-3m), H₂ molecules, orthorhombic S₈ (space group Fddd) and O₂ molecules.", "Magnetism: no moments survive from a start with parallel spins.", "Band gap (r²SCAN+D3): 6.02 eV, direct, at Γ."]}, "run_times": {"this_calculation": ["The learned potential PET-MAD, first guess at the structure, which DFT may not use (64 atoms): 16 s on 4 vCPUs (Intel Xeon).", "r²SCAN+D3 single point, 2 runs (64 atoms): 11 s (108 k-points) and 18 s (25 k-points, spin-polarised) on 16 vCPUs.", "r²SCAN+D3 relaxation (64 atoms, 25 k-points, 7 steps): 27 s on 16 vCPUs (Intel Xeon).", "r²SCAN+D3 single point with band energies, 2 runs (64 atoms, 25 k-points): 12 s (bands at 4 k-points) and 15 s (bands at 26 k-points) on 16 vCPUs (AMD EPYC).", "s-dftd3, D3 dispersion energies at several volumes (64 atoms): 1 s on 4 vCPUs (Intel Xeon).", "Together these used 23 vCPU-minutes."]}}